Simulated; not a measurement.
{"formula": "Co2FeAl", "space_group": "Fm-3m", "property": "dilute substitutional solute", "of": {"solute": "Rh"}, "method": {"name": "r²SCAN supercell, relaxed in a fixed cell and corrected for its strain", "program": "dft", "known_error": "In pure non-magnetic metals, plain r²SCAN missed 22 measured heats of solution by 0.13 eV on average and up to 0.5, 32 changes of volume by 0.6 Å³ and up to 3.8, with transition metals' the worst, and 18 bindings with a vacancy by 0.07 eV and up to 0.2, and all three heats at saturation were 0.3 to 0.7 eV too high; no compound was checked; no magnet was checked in this functional."}, "notes": ["Those differ slightly, which adds to the error of any difference between the runs, and can by itself fail a check.", "One atom of Rh took the place of one of Co or Al or Fe in a ferromagnetic supercell of 64 atoms that repeats every 9.8 Å, and the atoms were relaxed in the fixed cell. Each of three unlike sites was calculated.", "No site between the atoms was calculated. Each relaxation kept its starting symmetry, so a lower form with less would have been missed. Zero-point motion and the entropy of vibrations are left out.", "The remaining notes are on the crystal's structure and ground state.", "r²SCAN can give a metal moments that are too large, or that the real one lacks, and can choose the wrong order."], "structure": {"cell": {"a": 5.659}, "sites": [["Co", "8c", 0.25, 0.25, 0.25], ["Fe", "4a", 0, 0, 0], ["Al", "4b", 0.5, 0.5, 0.5]], "relaxed_in": "r²SCAN", "starting_structure": "a calculated one from the Materials Project"}, "values": {"replaces": "Co", "heat_of_solution_from_its_element_eV": -1.1, "chemical_potential_of_the_replaced_atom_for_that_heat_from_its_element_eV": -0.45, "heat_of_solution_at_saturation_eV": 0.57, "change_of_volume_Å3_per_solute_atom": 5.1, "solute_moment_μB": 0.3}, "ground_state": {"method": "r²SCAN", "program": "dft", "energy_above_hull_meV_per_atom": 0, "magnetic_order": "ferromagnetic"}, "notes_on_the_results": {"notes": ["Its heat of solution on Co is −1.10 eV, counted from fcc Rh (space group Fm-3m), so dissolving it gives off heat. That is for the growth of the host that favours the solute most, with a chemical potential, counted from the element at 0 K, of −0.45 eV for Co, in equilibrium with solid CoAl from the Materials Project and solid Fe₃Al from our own calculations. It would be 0.23 eV on Al and 0.33 eV on Fe, in the growth that favours each. So those differences aren't site preferences. In a growth in which the host is poorest in Co, the Rh prefers the site of Co to that of Al by 1.83 eV. In a growth in which the host is poorest in Al, the Rh prefers the site of Co to that of Al by 0.88 eV. In a growth in which the host is poorest in Fe, the Rh prefers the site of Co to that of Al by 0.92 eV. At saturation the heat on Co is 0.57 eV, with chemical potentials, counted from the elements at 0 K, of −1.21 eV for Rh and 0.00 eV for Co, in equilibrium with solid Fe₃Co₄Al from Alexandria and solid RhAl from the Materials Project. That heat depends on how stable solid Fe₃Co₄Al really is, for which only a predicted structure was used. The higher that is, the less dissolves.", "Relaxing moves the nearest atoms: 4 Fe by 0.07 Å outwards on average; 4 Al by 0.03 Å outwards on average; 6 Co by 0.01 Å outwards on average. By the cell's stress and the host's bulk modulus, each atom of Rh would swell the crystal by 5.1 Å³, or 45% of a mean atom's volume. For the fixed cell's strain, 0.01 eV has been taken off its energy there. The Rh has a moment of 0.33 μB, along the host's. It changes the crystal's net moment by −0.14 μB."]}, "run_times": {"this_property": ["Choice of a supercell: 3 s on 16 vCPUs (Intel Xeon).", "r²SCAN single point, 3 runs (4 atoms, 3,456 k-points, spin-polarised): 8 to 10 s each on 4 vCPUs, summing to 27 s.", "r²SCAN single point, 6 runs (64 atoms, spin-polarised): from 31 s (3×3×3 k-mesh) to 2.7 min (6×6×6 k-mesh) on 16 vCPUs (AMD EPYC), summing to 7.5 min.", "r²SCAN relaxation in a fixed cell, 6 runs (64 atoms, 3×3×3 k-mesh, spin-polarised): from 33 s (4 steps) to 68 s (5 steps) on 16 vCPUs (AMD EPYC), summing to 4.7 min.", "r²SCAN single point, 3 runs (64 atoms, 3×3×3 k-mesh, spin-polarised): 63 s to 2.0 min each on 16 vCPUs (AMD EPYC), summing to 4.5 min.", "Together these used 4.5 vCPU-hours.", "Its runs, timed or not, include those on the perfect crystal, but not any shared ones behind its elements' energies and its competing phases."]}}